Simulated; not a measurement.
{"formula": "Ca4Pt2AgAu", "space_group": "R-3m", "property": "Bader charges", "method": {"name": "r²SCAN, with Bader's analysis of the density", "program": "our DFT code", "known_error": "In our tests on over 100 crystals, our DFT code's and VASP's mean charges of an element differed by 0.01 e in the median, and by about 0.3 e at most, in perchlorates, where our DFT code's match a calculation with all the electrons."}, "notes": ["A Bader charge is not an oxidation state: in a salt it's usually smaller, and in an alloy it also counts how the atoms share the space.", "Our own script averages the atoms' charges, and gives any maximum of the density on a bond between two like atoms of a non-metal or metalloid to those atoms.", "Electrons between the atoms, as in an electride, count as an atom's unless the density has a maximum there.", "The values leave out spin–orbit coupling."], "structure": {"cell": {"a": 5.01, "c": 24.593}, "sites": [["Ca", "6c", 0, 0, 0.1264], ["Ca", "6c", 0, 0, 0.3764], ["Pt", "6c", 0, 0, 0.2527], ["Ag", "3a", 0, 0, 0], ["Au", "3b", 0, 0, 0.5]], "relaxed_in": "r²SCAN", "starting_structure": "a calculated one from the Alexandria database"}, "values": {"mean_charges_e": {"Ca": 1.37, "Pt": -1.69, "Ag": -0.84, "Au": -1.25}, "mean_basin_volumes_Å3": {"Ca": 13.3, "Pt": 33.4, "Ag": 27.4, "Au": 30.7}}, "ground_state": {"method": "r²SCAN", "program": "our DFT code", "energy_above_hull_meV_per_atom": 37, "magnetic_order": "none"}, "run_times": {"this_property": ["Our DFT code, r²SCAN single point with Bader charges (8 atoms, 500 k-points): 15 s on 4 vCPUs (AMD EPYC)."]}}